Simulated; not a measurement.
{"formula": "Al2SbAs", "space_group": "I-42d", "property": "point defect", "of": {"defect": "Sb on As's site"}, "method": {"name": "r²SCAN+rVV10 supercell at one k-point, searched from several starting structures in PBEsol, corrected for its size, and set against HSE06's band edges", "program": "VASP 6.6.1, with our DFT code for the band edges and the permittivity, and pydefect 0.10.1 for the correction", "known_error": "This sort of defect wasn't checked systematically, but donors' levels deeper than 0.1 eV were 0.4 eV from measured ones on average, and anion vacancies' 0.6 eV; formation energies were 0.5 eV off for Schottky and Frenkel pairs, nearly all in halides, and a like calculation of neutral oxygen vacancies was 0.8 eV off."}, "notes": ["Charges from +2 to −2 were calculated, in a supercell of 48 atoms whose images lie 11.1 Å apart. There, at one mean-value k-point, away from Γ, VASP relaxed eleven defect structures with PBEsol, and then, with r²SCAN+rVV10, the best at each charge that the defect held. A relaxation stops, often at its first step in the second functional, once it is predicted to gain under 4 meV more in the first or 8 meV in the second, and that gain is counted. One that runs out of steps may have up to 50 meV left. The size correction (after Kumagai and Oba) uses a static permittivity of 11.0 to 11.1 by axis.", "An electron that might trap itself beside it wasn't sought. Only the nearest neighbours are listed, so longer bonds may be left out.", "The remaining notes are on the crystal's structure and ground state.", "The gap in r²SCAN+rVV10 is typically 20 to 30% too narrow, by our tests.", "With spin–orbit coupling a gap in r²SCAN+rVV10 is usually too narrow, so it needn't be nearer the real one than the gap without."], "values": {"host_band_gap_eV": 1.83, "stable_charges": [0], "transition_levels": [], "formation_energy_with_fermi_level_at_valence_band_top_eV": {"0": 0.17}, "formation_energy_with_fermi_level_in_mid_gap_eV": 0.17, "growth_for_these_energies": {"favours_the_defect": "most", "chemical_potentials_from_elements_at_0_K_eV": {"Sb": 0.0, "As": -0.74}, "in_equilibrium_with": ["the phases into which the crystal would decompose, in its place", "solid AlSb from the Materials Project"]}}, "structure": {"cell": {"a": 5.914, "c": 11.784}, "sites": [["Al", "8d", 0.2763, 0.25, 0.125], ["Sb", "4a", 0, 0, 0], ["As", "4b", 0, 0, 0.5]], "relaxed_in": "r²SCAN+rVV10", "starting_structure": "a calculated one from the Alexandria database"}, "ground_state": {"method": "r²SCAN+rVV10", "program": "our DFT code", "energy_above_hull_meV_per_atom": 18, "magnetic_order": "none"}, "notes_on_the_results": {"notes": ["Aligned by the mean electrostatic potential, HSE06's valence-band top lies 0.22 eV below r²SCAN+rVV10's, and its conduction-band bottom 0.11 eV above r²SCAN+rVV10's, whose gap is 1.50 eV with the supercell's settings. These values leave out spin–orbit coupling, which narrows the ground state's gap by 0.14 eV. Unless it is said below, a deep level stays put while those edges move, so its depth changes by that edge's shift.", "The defect is neutral at every Fermi level, with no level in the gap.", "At a charge of 0, it has 4 Al at 2.62 Å, where As had 4 Al at 2.47 Å.", "These energies put the crystal 18 meV per atom above its competing phases of other formulas, which is within the functional's error, so it is taken as level with them, which narrows the chemical potentials' range or fixes them."]}, "run_times": {"this_property": ["Our DFT code, r²SCAN single point, 2 runs (8 atoms): 6 s (75 k-points) and 6 s (200 k-points) on 4 vCPUs.", "Our DFT code, r²SCAN single point with band energies, 3 runs (8 atoms): from 7 s (75 k-points, bands at 49 k-points) to 8 s (5×5×5 k-mesh, bands at 4 k-points) on 4 vCPUs, summing to 22 s.", "Our DFT code, HSE06 single point with band energies (8 atoms, 75 k-points, bands at 2 k-points): 37 s on 16 vCPUs (AMD EPYC).", "Our DFT code, r²SCAN DFPT Γ-point phonons, permittivity and Born charges with their ground state (8 atoms, 75 k-points, 7×7×7 k-mesh for the density and further k-points of its own for the field's response): 34 s on 16 vCPUs (AMD EPYC).", "pydefect, finite-size charge corrections, 10 runs: 2 to 4 s each on 4 vCPUs (AMD EPYC), summing to 25 s.", "Its runs, timed or not, include those on the perfect crystal, and any on an element, but not those behind its hull of competing phases."]}}